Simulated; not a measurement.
{"formula": "Ag2ZnSnS4", "space_group": "I-4", "property": "point defect", "of": {"defect": "Al on Sn's site"}, "method": {"name": "HSE06 supercell at one k-point, with the atoms held where r²SCAN left them after a search in PBEsol, and corrected for its size", "program": "VASP 6.6.1, with our DFT code for the band gap and the permittivities, and pydefect 0.10.1 for the correction"}, "notes": ["Charges from +3 to −1 were calculated, in a supercell of 48 atoms whose images lie 10.7 Å apart. There, at one mean-value k-point, away from Γ, VASP relaxed 15 defect structures with PBEsol, and then, with r²SCAN, the best at each charge that the defect held. A relaxation stops, often at its first step in the second functional, once it is predicted to gain under 4 meV more in the first or 8 meV in the second, and that gain is counted. One that runs out of steps may have up to 50 meV left. The size correction (after Kumagai and Oba) uses a static permittivity of 9.5 to 9.9 by axis.", "VASP then ran HSE06 on three of the defect's structures and on the perfect cell, with the atoms held. Those are the states that were stable in r²SCAN or might become so, and the hybrid hasn't tested any other charge. The valence-band top is the perfect cell's highest level, moved by r²SCAN's step from its k-point to the true top, and the gap of 1.6 eV is HSE06's by our DFT code. These values leave out spin–orbit coupling, which hardly changes the ground state's gap.", "Only the nearest neighbours are listed, so longer bonds may be left out.", "The remaining notes are on the crystal's structure and ground state.", "r²SCAN puts Cu's and Ag's filled d levels too high, so such a compound's gap is typically 0.6 to 1.1 eV too narrow, and can close."], "caution": "Some of these results are doubtful; see the notes after them.", "values": {"host_band_gap_eV": 1.63, "stable_charges": [0, -1], "transition_levels": [{"charges": "0/-1", "above_valence_band_eV": null, "below_conduction_band_eV": null}]}, "structure": {"cell": {"a": 5.818, "c": 10.861}, "sites": [["Ag", "2a", 0, 0, 0], ["Ag", "2c", 0, 0.5, 0.25], ["Zn", "2b", 0, 0, 0.5], ["Sn", "2d", 0, 0.5, 0.75], ["S", "8g", 0.2238, 0.2448, 0.6213]], "relaxed_in": "r²SCAN", "starting_structure": "a calculated one from the Alexandria database"}, "ground_state": {"method": "r²SCAN", "program": "our DFT code", "energy_above_hull_meV_per_atom": 0, "magnetic_order": "none"}, "notes_on_the_results": {"notes": ["A carrier is widely spread in the hybrid. In so small a cell its exchange with itself and the size correction then make its level too deep, so that isn't settled. In our tests such acceptors came out 0.15 to 0.35 eV deeper than measured.", "As the Fermi level rises through the gap, the defect's charge goes from 0 to −1. (0/−1) isn't settled, and came out 0.11 eV above the valence-band top and 1.52 eV below the conduction-band bottom. No positive state was found to be stable in the gap (though the crossing (+1/0) lies only 0.11 eV inside the valence band).", "Counting from the valence-band top, the study from r²SCAN's energies, in the same gap, has (0/−1) shallow, about 0.081 eV from the valence-band top by a hydrogen-like model.", "At a charge of −1, it has 4 S at 2.26 Å, where Sn had 4 S at 2.42 Å. At a charge of 0, with one unpaired electron, it has 4 S at 2.27 Å, where Sn had 4 S at 2.42 Å.", "At a charge of 0 a carrier has a wide orbital, which in so small a cell gains up to 0.12 eV too much by exchange with itself, so it may be bound that much less."], "on_the_method": {"known_error": "Only two deep acceptors' levels were checked, which were 0.06 and 0.13 eV deeper than measured."}}, "run_times": {"this_property": ["Our DFT code, r²SCAN single point (8 atoms, 4×4×4 k-mesh): 9 s on 4 vCPUs (AMD EPYC).", "Our DFT code, HSE06 single point with band energies (8 atoms, 75 k-points, bands at 1 k-point): 49 s on 16 vCPUs (AMD EPYC).", "Our DFT code, r²SCAN single point with band energies (8 atoms, 5×5×5 k-mesh, bands at 4 k-points): 9 s on 4 vCPUs (AMD EPYC).", "Our DFT code, r²SCAN DFPT Γ-point phonons, permittivity and Born charges with their ground state (8 atoms, 128 k-points, 432-point k-mesh for the density and further k-points of its own for the field's response): 92 s on 16 vCPUs (AMD EPYC).", "pydefect, finite-size charge corrections, 18 runs: 2 to 4 s each on 4 vCPUs, summing to 44 s.", "Its runs, timed or not, include those on the perfect crystal, and the semilocal search for the defect's structures."]}}